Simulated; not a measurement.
{"formula": "BaPd9Ge2", "space_group": "I4_1/amd", "property": "relaxed structure and formation energy", "method": {"name": "r²SCAN", "program": "dft", "known_error": "On alloys and other crystals with few anions or none in our tests, it missed measured formation enthalpies by 0.05 eV per atom and volumes by 1.5% on average. Its competing phases and elements may have used any of our builds. Put on one zero, their energies agreed within 0.13 meV per atom in nine of ten, but about one magnetic run in fifty ended in another state."}, "notes": ["A learned potential took the relaxation's first steps, and DFT finished it. No distortion of lower symmetry was looked for, except any that an order of spins or orbitals brings, so the crystal may be unstable against one.", "The hull is built from a list of measured and predicted phases of these elements, in the same method. Most of those were relaxed by a learned potential and then loosely by DFT, which in a few left the potential's cell as it was.", "In our tests the cohesive energies of 22 transition metals missed by 0.4 eV per atom on average, and a compound carries its elements' errors in proportion.", "The states at the Fermi level are averaged over about 0.1 eV.", "A label such as Pd1 counts that element's sites, in the structure's order.", "The formation energy is relative to bcc Ba, fcc Pd (ferromagnetic in r²SCAN, unlike the real metal; the moments lower that metal by about 10 meV per Pd atom) and diamond Ge.", "Our list of phases has no other structure of this formula, so none was compared."], "structure": {"origin_choice": 2, "cell": {"a": 10.977, "c": 6.796}, "sites": [["Ba", "4a", 0, 0.75, 0.125], ["Pd", "4b", 0, 0.25, 0.375], ["Pd", "32i", 0.1234, 0.0491, 0.1892], ["Ge", "8d", 0, 0, 0.5]], "relaxed_in": "r²SCAN", "before_relaxation": {"source": "a guess, made by putting other elements into another crystal's structure, and relaxing or resizing it with learned potentials", "space_group": "I4_1/amd", "origin_choice": 2, "cell": {"a": 10.927, "c": 6.842}, "sites": [["Ba", "4a", 0, 0.75, 0.125], ["Pd", "4b", 0, 0.25, 0.375], ["Pd", "32i", 0.1242, 0.0517, 0.1877], ["Ge", "8d", 0, 0, 0.5]]}}, "values": {"formation_energy_eV_per_atom": -0.465, "energy_above_hull_meV_per_atom": 0, "cohesive_energy_eV_per_atom": 4.36, "band_gap_eV": 0.0, "states_at_fermi_level_per_eV_per_atom": 0.35, "unenhanced_sommerfeld_coefficient_mJ_per_K2_per_mol_of_atoms": 0.82, "density_g_per_cm3": 10.06, "volume_Å3_per_atom": 17.06, "magnetic_order": "none", "dimensions_of_bonding": 3, "is_polar": false, "nearest_neighbours_Å": {"Pd–Ge": 2.57, "Ba–Pd": 3.36}, "neighbours": {"Ba": "18 Pd (8 at 3.36, 2 at 3.40 and 8 at 3.58 Å) and 4 Ge at 3.75 Å", "Pd1": "4 Ge at 2.87 Å, 8 Pd at 2.88 Å and 2 Ba at 3.40 Å", "Pd2": "2 Ge at 2.57 and 2.64 Å, 8 Pd at 2.71 to 2.90 Å and 2 Ba at 3.36 and 3.58 Å", "Ge": "10 Pd (4 at 2.57, 4 at 2.64 and 2 at 2.87 Å) and 2 Ba at 3.75 Å"}, "lowest_mixture_of_other_formulas": [{"formula": "Pd3Ge", "space_group": "Pnma", "share_of_atoms": 0.667, "formation_energy_eV_per_atom": -0.439, "structure_is_by_analogy": true}, {"formula": "BaPd3", "space_group": "R-3m", "share_of_atoms": 0.333, "formation_energy_eV_per_atom": -0.511, "structure_is_from": "OQMD"}], "energy_above_that_mixture_meV_per_atom": -2}, "notes_on_the_results": {"notes": ["The relaxed crystal is itself among the listed phases, one built by analogy with a form of SrPd₉Ge₂.", "No lower state came from starting with parallel spins."]}, "run_times": {"relaxation_and_ground_state": ["The learned potential PET-MAD, first guess at the structure, which DFT may not use (24 atoms): 11 s on 4 vCPUs (Intel Xeon).", "r²SCAN single point, 2 runs (24 atoms): 20 s (96 k-points, light settings) and 36 s (32 k-points, spin-polarised) on 4 vCPUs (Intel Xeon).", "r²SCAN single point, 3 runs (24 atoms): from 20 s (96 k-points, spin-polarised, light settings) to 21 s (256 k-points) on 16 vCPUs (Intel Xeon), summing to 61 s.", "r²SCAN relaxation (24 atoms, 96 k-points, 5 steps): 24 s on 16 vCPUs (Intel Xeon).", "r²SCAN single point with band energies (24 atoms, 108 k-points, bands at 72 k-points): 32 s on 16 vCPUs (Intel Xeon).", "Together these used 36 vCPU-minutes."]}}